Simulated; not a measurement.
{"formula": "CoNi14As", "space_group": "Amm2", "property": "orbital make-up of the electronic states", "method": {"name": "r²SCAN, with Löwdin's projections of the states", "program": "our DFT code", "known_error": "In our tests on 61 crystals, our DFT code and VASP agreed within 0.05 eV on a centre and 1 point on a share nine times in ten, but another choice of orbitals often changes a share by 10 to 60% of itself, and typically moves a centre by 0.1 eV, or by 0.3 for an early metal's d and 0.7 for a metal's p."}, "notes": ["Our DFT code projects the states on free atoms' orbitals, made orthogonal by Löwdin's method, and our own script averages over energy, so counts and shares are approximate.", "A shell's centre is the mean energy of the middle 80% of its filled states, over all its element's atoms, and its marks are the means around their 10% and 90% points. Its count includes its share of the bonds, so a formally empty shell has one too.", "Energies are from the Fermi level, and states are counted down to −12 eV, or −17 for As 4s and As 4p. A shell may have gaps between its marks, so its centre is a mean and needn't be a level. Weight in a distant band can pull a mark far out, and the centre too.", "Densities of states are of both spins, and are converged to about 5%, except beside narrow peaks and in dips. Those at the Fermi level are averaged over about 0.1 eV, so beside a steep edge they take in its tail.", "The rest of the states lies in shells that aren't named, such as most elements' outer s, or in no orbital, as between the atoms. Most metals' empty p shells aren't projected on, so their neighbours' counts and shares take in part of that weight.", "The remaining notes are on the crystal's structure and ground state.", "r²SCAN puts the magnetic metals Cr, Fe and Co too low in energy beside many of their compounds, so one that has been made can seem unstable, most of all where that element is among its competing phases.", "r²SCAN can give a metal moments that are too large, or that the real one lacks, and can choose the wrong order."], "values": {"filled_shells": {"Co 3d": {"electrons_per_atom": 7.8, "centre_eV": -2.67, "lower_mark_eV": -4.8, "upper_mark_eV": -0.6}, "Ni 3d": {"electrons_per_atom": 8.8, "centre_eV": -2.34, "lower_mark_eV": -4.3, "upper_mark_eV": -0.7}, "As 4s": {"electrons_per_atom": 1.7, "centre_eV": -12.82, "lower_mark_eV": -13.8, "upper_mark_eV": -4.6}, "As 4p": {"electrons_per_atom": 3.8, "centre_eV": -5.97, "lower_mark_eV": -8.0, "upper_mark_eV": -2.2}}, "states_at_the_fermi_level_per_eV_per_atom": 1.07, "mean_states_per_eV_per_atom_in_ranges_from_the_fermi_level": {"−1.5 to 0 eV": 1.7, "−0.3 to 0 eV": 1.09, "0 to 0.3 eV": 1.15, "0 to 1.5 eV": 0.67}, "shares_at_the_fermi_level_percent": {"Ni 3d": 85, "Co 3d": 6, "As 4p": 2, "the rest": 7}, "states_at_the_fermi_level_per_eV_per_atom_of_its_element": {"Co 3d": 1.0, "Ni 3d": 1.04, "As 4s": 0.07, "As 4p": 0.28}}, "structure": {"cell": {"a": 8.099, "b": 4.941, "c": 8.578}, "sites": [["Co", "2a", 0, 0, 0], ["Ni", "2b", 0.5, 0, 0.1689], ["Ni", "2b", 0.5, 0, 0.6694], ["Ni", "4c", 0.2524, 0, 0.336], ["Ni", "4c", 0.2521, 0, 0.837], ["Ni", "4d", 0, 0.2489, 0.7521], ["Ni", "4e", 0.5, 0.2494, 0.4192], ["Ni", "8f", 0.2513, 0.2484, 0.0863], ["As", "2a", 0, 0, 0.5016]], "relaxed_in": "r²SCAN", "starting_structure": "a calculated one from the Alexandria database"}, "ground_state": {"method": "r²SCAN", "program": "our DFT code", "energy_above_hull_meV_per_atom": 53, "magnetic_order": "ferromagnetic"}, "notes_on_the_results": {"notes": ["Within 1.5 eV of the Fermi level the density of states, per eV and atom and averaged over about 0.1 eV, is highest (2.93) at −1.20 eV. Within 1.5 eV of the Fermi level it is lowest (0.30) at the upper end of that range."]}, "run_times": {"this_property": ["Our DFT code, r²SCAN single point with density of states (16 atoms, 320 k-points, 1,800-point k-mesh for the density of states, spin-polarised): 8.8 min on 16 vCPUs (Intel Xeon)."]}}